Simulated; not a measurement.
{"title": "A matched pair for the selective deposition of Mo: MoCl₅, with SiMe₂(nOct)(NMe₂) as the inhibitor, on Mo(110) and on Si₃N₄", "precursor": "MoCl₅ [molybdenum pentachloride]", "inhibitor": "SiMe₂(nOct)(NMe₂) [(dimethylamino)dimethyl(octyl)silane]", "co-reactant": "H₂ [hydrogen]", "series": ["Selective deposition: MoCl₅ [molybdenum pentachloride], after each inhibitor, on two surfaces. The first is bare Mo(110), and the second is amorphous Si₃N₄ with 4.3 NH₂ and 4.3 NH per nm²"], "method": "Plane-wave PAW DFT, on periodic slabs. Learned potentials quenched any glass and proposed the poses and paths, and r²SCAN+rVV10 refined the lowest, so it gives the structures, bond lengths and charges. The other functionals' energies are single points on those structures, with hybrids only where the slab has a gap. A lower pose or path may exist, and only a few sorts of first reaction were searched. On a layer those were up to three sorts at what is left of the surface, and one attack on the inhibitor.", "known_errors": "Such calculations failed our test of whether they predict a measured selectivity. A kinetic rule, which we fixed beforehand, turned their energies into a call of growth on one surface, on the other, or with no selectivity. It was right for 22 of 50 published cases (44%), where always saying “no selectivity” is right for 25. Of the 25 selective cases it got 6 and had 3 backwards, and it called 9 of the other 25 selective. Where all the functionals agreed it was right for 19 of 38. On 24 further cases it got 11, as does that same guess. This tests the slabs, the energies and that rule together, and says nothing of any one energy's accuracy. The simpler comparisons of rates that are given here weren't tested themselves, and neither they nor the methods' agreement should be read as a forecast of whether or where a film grows. Each surface is one small, ideal patch, which is taken to stay as it is. A rate is that of the most reactive site that was found, however scarce, so a face with few such sites can seem as reactive as one with many. Steps, grain boundaries, dirt, later reactions, the precursor's decomposition in the gas and the growth of nuclei are left out, so a ratio of first steps' rates isn't a film's selectivity. This method's transition states missed our check against measurements: r²SCAN+rVV10 put 18 of 19, mostly of small molecules on silicon and metals, lower against the gas than experiments do, and was off by 0.38 eV on average (76% of their mean size, or 3.7 decades in a rate at 250 °C), and rev-vdW-DF2 by 0.30 eV (59%). A second check judged r²SCAN+rVV10's mean errors by pass marks that we fixed beforehand. Its measurements are mostly of small molecules, and its desorptions mostly of weakly bound ones, near 200 K. The 55 free-energy barriers to desorption from metals were 22% off, mostly too high, which passes, but is no better than guessing one value for all (rev-vdW-DF2 was 30% off, mostly too low, and misses). Without Au and Ag r²SCAN+rVV10's error is 32%, which would miss. The 31 on bare oxides and graphite were 18% off, which passes (rev-vdW-DF2 was 29% off, and misses). The 20 prefactors of desorption were 1.5 decades off, mostly too high, which only just passes, but is no better than guessing one value for all. The 16 free-energy barriers to a first reaction on metals were 26% off, mostly too low, which misses (rev-vdW-DF2 was 26% off, mostly too low, and misses). The 14 free-energy barriers to a layer's decomposition on metals were 51% off, mostly too high, which misses, and is no better than guessing one value for all (rev-vdW-DF2 was 50% off, and misses). The worst was four times too high, in a perfect layer that left its fragments no free site, and 3 more layers gave no value. The 10 chances that a precursor reacts at a collision were 4.2 decades off, too high in 8, which misses, and is no better than guessing one value for all (rev-vdW-DF2 was 4.0 decades off, too high in 8, and misses). About half of those references are our estimates from the dose that saturates a face, whereas the calculation is for its best site. The 12 chances that H₂ or CH₄ reacts at a collision with a metal were 1.6 decades off, too high in 12, which passes (rev-vdW-DF2 was 1.0 decades off, too high in 10, and passes). The 43 full layers' densities were 27% off, which misses. On metals the outcome was right for 42 of 43 molecules that react on heating, and 18 of 27 that leave whole, which misses. Another 5 of its slowest cases hadn't ended. No rate was checked for a precursor of Mo, Ru or Hf, on a native oxide, or for any precursor on a layer. The Si₃N₄ slab isn't in its lowest form. The values here count from the slab as it was prepared, unless they say otherwise.", "definitions": "Energies are electronic ones, in eV, with no zero-point term. A binding energy, a top and a reaction energy count from the surface and the molecule apart, and are negative where they lie lower. A reaction's top is its highest saddle, or what stands in for one, and its products may lie higher still. Its barrier is that top above the whole molecule's bound state, as it's given. No barrier was searched between that state and the gas or a path's start, so the desorption barrier is taken as the binding's size. A reaction's values are those of the site where its path was followed, and its product may lie lower at another. A table of the fastest reaction's rates takes each method's own fastest at each temperature. But on a layer each reaction's way in from the gas was followed too, and gives the top where it's the harder step. A layer's loss counts from the intact layer, with any co-reactant apart. It's that of one of the better-held molecules, so a weaker one may go sooner, and the last ones later. A method that has no value for it is given r²SCAN+rVV10's in the fates. Those and the uptakes are a freshly dosed layer's, before any co-reactant. A star marks what is bound to the surface, and ·H a molecule or ligand that has taken up a hydrogen.", "rates": {"about": "Rates are by transition-state theory, from each named method's energies on r²SCAN+rVV10's structures, with a value for each temperature. The spread is the range of the methods' logarithms. rev-vdW-DF2 and optB88-vdW are close kin, so their agreement shows little. Gases are ideal, with their translation, rigid rotation, symmetry number and spin. Calculated vibrations are r²SCAN+rVV10's harmonic ones, of the whole molecule and of the surface's light atoms that it engages. A small imaginary one counts as real, and any under 50 cm⁻¹ is raised to that. Vibrations from the clean face are r²SCAN+rVV10's harmonic ones for the same sort of state without the inhibitor, so they leave out any entropy that crowding takes. Estimated vibrations come from a rule of ours, which turns a gas's rigid motions into soft vibrations and is fitted to calculated ones, so their prefactors are only typical ones. On 919 calculated states, most of them outside that fit, it misses the free energy's thermal part by 12% on average (about 13-fold in a rate at 280 °C), and by far more with bulky ligands, so it's shifted to match a like calculated state where there is one. Every site is taken to cover 0.2 nm², to match the calculated one, to ignore its neighbours and to trap each molecule that strikes it while it's empty. Desorption follows from that by detailed balance. “At once” marks a constant over kT/h, about 10¹³ s⁻¹, where this theory fails and no spread is given. A reaction's rate is how fast an unreacted site is converted for good, if that were its only reaction. A product can fall back until its by-product leaves, or until a further step uses it up, which is assumed to take a second. Only the time that a site spends unreacted is counted, so a rate can exceed that step's. A reaction with no barrier, whose product lies below the bound molecule, is taken straight from the gas, with no wait as that molecule, so its rate is an upper limit. A layer's group that leaves as a molecule counts as lost only once it's in the gas. An H atom that splits off an arriving molecule on a metal is assumed not to return. The rate includes the wait for a molecule, so it can't exceed the collisions, and methods that all reach that limit may still differ on the barrier. Tunnelling, other conformers and a weakly bound molecule's free gliding are left out, so the spread isn't the whole error. These are single steps on an ideal face, and not rates of growth.", "celsius": [250, 400, 550], "pressures_Pa": {"inhibitor": 100, "co-reactant": 100}}, "surfaces": {"Mo(110)": {"is": "bare Mo(110)", "work_function_eV": {"r²SCAN+rVV10": 4.74}}, "Si₃N₄": {"is": "amorphous Si₃N₄ with 4.3 NH₂ and 4.3 NH per nm²", "note": "This is one patch of 1.2 nm² of one glass, whose sites differ from each other and from other patches'. Its top has tetrahedra that share an edge, which may be unusually reactive.", "slab's_band_edges_from_the_vacuum_eV": {"r²SCAN+rVV10": {"highest_filled": -4.53, "lowest_empty": -0.76}, "HSE06-D3(BJ)": {"highest_filled": -5.15, "lowest_empty": -0.75}}}}, "precursor_on_the_clean_surfaces": {"Mo(110)": {"cell": "1.12 nm², 64 atoms before the gas, 3×3 k-points and 510 eV", "doubts": ["Some of these results are doubtful; see the notes after them."], "whole_molecule": {"held_by": "4 bonds between its Mo and the face's Mo and 8 bonds between its Cl and the face's Mo", "shortest_distances_Å": {"its Mo to the face's Mo": 2.58, "its Cl to the face's Mo": 2.41}, "its_most_stretched_bond": "Mo–Cl, by 16%", "bader_charge_of_the_bound_molecule_e": -1.8, "binding_energy_eV": {"r²SCAN+rVV10": -6.78, "rev-vdW-DF2": -6.31, "optB88-vdW": -6.23, "spread": "0.55 eV (8%)"}, "vibrations": "calculated", "desorption": {"log10_prefactor_per_second_at_400_C": 17.4, "log10_rate_constant_per_second": {"r²SCAN+rVV10": [-46.6, -32.3, -23.3], "rev-vdW-DF2": [-42.0, -28.8, -20.4], "optB88-vdW": [-41.3, -28.2, -19.9], "spread": [5.3, 4.1, 3.4]}}}, "fastest_reaction_by_r²SCAN+rVV10_at_400_C": {"equation": "MoCl₅ → MoCl₄* + Cl*", "doubts": ["Some of these results are doubtful; see the notes after them."], "sort": "scission of its Mo–Cl bond", "bader_charge_of_the_gas's_atoms_at_its_end_e": -2.19, "reaction_energy_eV": {"r²SCAN+rVV10": -7.56, "rev-vdW-DF2": -6.98, "optB88-vdW": -6.85, "spread": "0.71 eV (9%)"}, "vibrations": "calculated", "notes_on_the_results": {"doubts": ["No barrier was found on the path to its product, so its rate is an upper limit."]}}, "notes_on_the_results": {"doubts": ["The search for poses also met a reacted state (MoCl₅ → MoCl₃* + Cl* + Cl*) at about -7.7 eV in r²SCAN+rVV10, below the bound molecule and every product on the surface that is given. No path to it is given, so the molecule may be held more firmly than these values and rates suggest."]}}, "Si₃N₄": {"cell": "1.16 nm², 105 atoms before the gas, 1×1 k-points and 510 eV", "doubts": ["Some of these results are doubtful; see the notes after them."], "whole_molecule": {"held_by": "1 bond between its Mo and the face's N and 2 hydrogen bonds between its Cl and the face's H", "shortest_distances_Å": {"its Mo to the face's N": 1.88, "its Cl to the face's H": 2.08}, "its_most_stretched_bond": "Mo–Cl, by 10%", "bader_charge_of_the_bound_molecule_e": -0.68, "binding_energy_eV": {"r²SCAN+rVV10": -2.49, "rev-vdW-DF2": -2.27, "optB88-vdW": -2.47, "HSE06-D3(BJ)": -2.83, "spread": "0.56 eV (22%)"}, "vibrations": "calculated", "desorption": {"log10_prefactor_per_second_at_400_C": 18.3, "log10_rate_constant_per_second": {"r²SCAN+rVV10": [-4.3, 0.8, 3.9], "rev-vdW-DF2": [-2.2, 2.4, 5.2], "optB88-vdW": [-4.1, 0.9, 4.1], "HSE06-D3(BJ)": [-7.5, -1.8, 1.9], "spread": [5.3, 4.2, 3.3]}}}, "fastest_reaction_by_r²SCAN+rVV10_at_400_C": {"equation": "N–H* + MoCl₅ → N–MoCl₄* + HCl", "sort": "exchange of its Cl with the face's N–H", "lengths_at_its_top_Å": {"N–H, parting": 3.25, "Mo–Cl, parting": 3.53, "Mo–N, forming": 1.92}, "vibrations": "calculated", "log10_prefactor_per_second_at_400_C": 12.4, "notes_on_the_results": {"doubts": ["At its path's end the HCl has given its proton to another atom, so its desorption energy includes its forming again."]}}, "other_reactions": [{"equation": "MoCl₅ → MoCl₅*, with new covalent bonds", "r²SCAN+rVV10": {"reaction_energy_eV": -1.59}, "notes_on_the_results": {"doubts": ["At 400 °C its product mostly falls back."]}}], "notes_on_the_results": {"doubts": ["One of the face's protons moved to, or well towards, another atom under the bound molecule. The binding includes that, and no barrier to it was searched for."]}}}, "inhibitor_on_the_clean_surfaces": {"Mo(110)": {"cell": "1.54 nm², 88 atoms before the gas, 3×3 k-points and 510 eV", "doubts": ["Some of these results are doubtful; see the notes after them."], "whole_molecule": {"held_by": "1 bond between its N and the face's Mo", "shortest_distances_Å": {"its N to the face's Mo": 2.42}, "its_most_stretched_bond": "Si–N, by 5%", "bader_charge_of_the_bound_molecule_e": -0.24, "binding_energy_eV": {"r²SCAN+rVV10": -2.14, "rev-vdW-DF2": -1.81, "optB88-vdW": -2.0, "spread": "0.33 eV (15%)"}, "vibrations": "calculated", "desorption": {"log10_prefactor_per_second_at_400_C": 20.6, "log10_rate_constant_per_second": {"r²SCAN+rVV10": [0.0, 4.7, 7.5], "rev-vdW-DF2": [7.1, 9.5], "optB88-vdW": [5.7, 8.4]}}}, "fastest_reaction_by_r²SCAN+rVV10_at_400_C": {"equation": "SiMe₂(nOct)(NMe₂) → C₁₂H₂₈NSi* + H*, by C–H scission", "doubts": ["Some of these results are doubtful; see the notes after them."], "sort": "scission of one of its C–H bonds", "bader_charge_of_the_gas's_atoms_at_its_end_e": -1.18, "reaction_energy_eV": {"r²SCAN+rVV10": -2.93, "rev-vdW-DF2": -2.51, "optB88-vdW": -2.58, "spread": "0.42 eV (14%)"}, "vibrations": "calculated", "log10_prefactor_per_second_at_400_C": 12.6, "notes_on_the_results": {"doubts": ["On its path the molecule comes near its periodic image, so the values include that contact.", "Its reaction energy is that of a lower form of the product, to which no way was calculated."]}}, "other_reactions": [{"equation": "SiMe₂(nOct)(NMe₂) → SiMe₂(nOct)* + NMe₂*", "no_result": "DFT followed it, but its top, its product or its rate was unsound, so its values are left out. As calculated it wasn't clearly faster than those that are given, though it might be."}], "notes_on_the_results": {"doubts": ["The bound molecule comes within 2.5 Å of its periodic image, so its energy includes that contact."]}}, "Si₃N₄": {"cell": "2.33 nm², 210 atoms before the gas, 1×1 k-points and 510 eV", "whole_molecule": {"held_by": "1 hydrogen bond between its N and the face's H", "shortest_distances_Å": {"its N to the face's H": 2.21}, "bader_charge_of_the_bound_molecule_e": -0.02, "binding_energy_eV": {"r²SCAN+rVV10": -1.1, "rev-vdW-DF2": -0.96, "optB88-vdW": -1.34, "HSE06-D3(BJ)": -1.24, "ωB97M-V": -1.22, "spread": "0.38 eV (35%)"}, "vibrations": "calculated", "desorption": {"log10_prefactor_per_second_at_400_C": 19.9, "log10_rate_constant_per_second": {"r²SCAN+rVV10": [10.6, 12.7, "at once"], "rev-vdW-DF2": [12.0, "at once", "at once"], "optB88-vdW": [8.3, 10.9, 12.5], "HSE06-D3(BJ)": [9.2, 11.6, 13.1], "ωB97M-V": [9.4, 11.8, "at once"], "spread": [3.7, null, null]}}}, "fastest_reaction_by_r²SCAN+rVV10_at_400_C": {"equation": "N–H* + SiMe₂(nOct)(NMe₂) → N–SiMe₂(nOct)* + HNMe₂", "sort": "exchange of its NMe₂ with the face's N–H", "lengths_at_its_top_Å": {"N–H, parting": 1.67, "H–N, forming": 1.08, "Si–N, forming": 2.41}, "reaction_energy_with_the_by_product_in_the_gas_eV": {"r²SCAN+rVV10": -0.83, "rev-vdW-DF2": -0.75, "optB88-vdW": -1.03, "HSE06-D3(BJ)": -1.03, "ωB97M-V": -0.95, "spread": "0.28 eV (34%)"}, "desorption_barrier_of_the_by_product_eV": {"r²SCAN+rVV10": 0.55, "rev-vdW-DF2": 0.48, "optB88-vdW": 0.62, "HSE06-D3(BJ)": 0.57, "ωB97M-V": 0.62, "spread": "0.14 eV (25%)"}, "vibrations": "calculated", "log10_prefactor_per_second_at_400_C": 11.2}}}, "inhibitor_layers": {"Mo(110)": {"form": "a layer of SiC₁₂H₂₈N from SiMe₂(nOct)(NMe₂), held by C–Mo and N–Mo bonds (SiMe₂(nOct)(NMe₂) → SiC₁₂H₂₈N* + ½ H₂)", "molecules_in_the_cell": 4, "molecules_per_nm2": 2.6, "height_Å": 10.4, "bonds_to_the_face": {"C–Mo": {"for_each_molecule": 3.0, "mean_Å": 2.4}, "Si–Mo": {"for_each_molecule": 0.5, "mean_Å": 3.15}, "N–Mo": {"for_each_molecule": 0.5, "mean_Å": 2.42}}, "share_of_the_face_hidden_from_above": 1.0, "widest_opening_from_above_Å": 0.0, "widest_opening_with_one_missing_Å": 1.0, "energy_of_adding_the_first_eV": {"r²SCAN+rVV10": -2.34, "rev-vdW-DF2": -2.08, "optB88-vdW": -2.17, "spread": "0.26 eV (11%)"}, "loss_by_heat": {"equation": "C₁₂H₂₈NSi* → CH₂* + C₁₁H₂₆NSi*", "doubts": ["Only the scission of one of each molecule's Si–C bonds was searched. Its other bonds may part far sooner.", "Some of these results are doubtful; see the notes after them."], "reaction_energy_eV": {"r²SCAN+rVV10": 0.23, "rev-vdW-DF2": 0.27, "optB88-vdW": 0.38, "spread": "0.15 eV (65%)"}, "vibrations": "estimated", "log10_rate_of_crossing_its_top_per_molecule_per_second": {"r²SCAN+rVV10": [4.5, 6.5, 7.8], "rev-vdW-DF2": [5.2, 7.0, 8.2], "optB88-vdW": [4.6, 6.6, 7.9], "spread": [0.7, 0.5, 0.4]}, "notes_on_the_results": {"doubts": ["By r²SCAN+rVV10 at 400 °C its product mostly falls back, so its rate of crossing is an upper limit on its decomposing by this path.", "Its top has no imaginary vibration among the atoms that were moved, so it's very flat, or needs more of the face to move.", "In C₁₂H₂₈NSi* → CH₂* + C₁₁H₂₆NSi* nothing was followed to the gas. Its products lie where the path ended, which may be far above their lowest places. So the molecule may decompose nearly as fast as it crosses that top."]}}, "loss_by_H₂": {"equation": "C₁₂H₂₈NSi* + H₂ → SiMe₂(nOct)(NMe₂) + H*", "doubts": ["Some of these results are doubtful; see the notes after them."], "reaction_energy_with_the_by_product_in_the_gas_eV": {"r²SCAN+rVV10": 0.53, "optB88-vdW": 0.94}, "vibrations": "calculated", "log10_rate_per_molecule_per_second": {"r²SCAN+rVV10": [-5.8, -3.7, -2.4], "rev-vdW-DF2": [-5.8, -3.7, -2.4], "optB88-vdW": [-5.7, -3.6, -2.3], "spread": [0.1, 0.1, 0.1]}, "notes_on_the_results": {"doubts": ["Its saddle is very loose, or another motion's.", "The layer is crowded, in that its weakest molecule gains 1.4 eV less than a lone one in r²SCAN+rVV10. Any one molecule's loss can relieve that, so a fast loss may only thin the layer."]}}}, "Si₃N₄": {"no_layer": "No layer was built, since by r²SCAN+rVV10 the whole molecule leaves within a second even at 100 °C, and no reaction that was found would leave a lasting product within an hour at 1 kPa and up to 400 °C."}}, "precursor_on_a_full_layer": {"Mo(110)": {"note": "These take the layer as given, though r²SCAN+rVV10 doesn't show it to stay at 250 or 400 or 550 °C.", "cell": "1.54 nm², with 256 atoms in the slab and its layer, 2×2 k-points and a cutoff of 510 eV", "doubts": ["Some of these results are doubtful; see the notes after them."], "whole_molecule": {"held_by": "the charge that it has traded with the surface, with no bond or hydrogen bond, going by distances", "shortest_distances_Å": {"its Cl to an inhibitor's H": 2.46}, "height_of_its_Mo_above_the_undisturbed_layer's_highest_heavy_atom_Å": -1.2, "bader_charge_of_the_bound_molecule_e": -0.86, "binding_energy_eV": {"r²SCAN+rVV10": -2.42, "rev-vdW-DF2": -2.0, "optB88-vdW": -2.34, "spread": "0.42 eV (17%)"}, "vibrations": "estimated", "desorption": {"log10_prefactor_per_second_at_400_C": 16.8, "log10_rate_constant_per_second": {"r²SCAN+rVV10": [-5.1, -0.2, 2.9], "rev-vdW-DF2": [-1.0, 3.0, 5.5], "optB88-vdW": [-4.3, 0.4, 3.4], "spread": [4.1, 2.6]}}}, "note_on_the_rates": "They take the molecule to wait as the bound ion, whose coverage isn't known. An empty site's rate, which is an upper limit, has a log10 of 4.1 at 400 °C in r²SCAN+rVV10.", "notes_on_the_results": {"doubts": ["The bound precursor is partly or wholly an ion, with no bond to the face or the layer. Such ions repel, so this binding holds only for about one to a cell, and doesn't show that they would fill the sites. No hybrid checked that transfer of charge, which semilocal functionals tend to overstate."]}}}, "precursor_on_a_layer_with_one_molecule_missing": {"Mo(110)": {"note": "These take the layer as given, though r²SCAN+rVV10 doesn't show it to stay at 250 or 400 or 550 °C.", "cell": "1.54 nm², with 214 atoms in the slab and its layer, 2×2 k-points and a cutoff of 510 eV", "doubts": ["Some of these results are doubtful; see the notes after them."], "whole_molecule": {"held_by": "bonding of its Mo to the face's Mo and bonding of its Cl to the face's Mo", "shortest_distances_Å": {"its Mo to the face's Mo": 2.57}, "height_of_its_Mo_above_the_undisturbed_layer's_highest_heavy_atom_Å": -6.9, "bader_charge_of_the_bound_molecule_e": -2.38, "binding_energy_eV": {"r²SCAN+rVV10": -6.89, "rev-vdW-DF2": -6.35, "optB88-vdW": -6.38, "spread": "0.54 eV (8%)"}, "vibrations": "estimated", "desorption": {"log10_prefactor_per_second_at_400_C": 18.1, "log10_rate_constant_per_second": {"r²SCAN+rVV10": [-47.0, -32.5, -23.3], "rev-vdW-DF2": [-41.8, -28.4, -20.0], "optB88-vdW": [-42.1, -28.7, -20.2], "spread": [5.2, 4.1, 3.3]}}}, "reactions": "No further reaction was searched, since in the learned potential the precursor reacts freely with the face itself. The products of scission of its Mo–Cl bond didn't keep their bonds as DFT relaxed them.", "notes_on_the_results": {"doubts": ["The search moved inhibitors by up to 2.0 Å across the face, and the energies include that. No barrier to those moves was calculated, so the layer may block more than this shows."]}}}, "comparison": {"about": "These are calculated steps on ideal slabs, and no forecast of whether or where a film grows, even where the methods agree. A rule that we built on such steps called 22 of 50 published cases of selective deposition rightly (44%), where always saying “no selectivity” gets 25. What follows comes from the same states as the rates above. The precursor's uptake is how often an empty site gains it for at least a second. Where the bound molecule stays that long, every collision is assumed to count, less any that a calculated saddle before that state turns back. Otherwise it's the collisions times the chance of its likeliest reaction that leaves its central atom there. It has a range where a product can fall back or carry that atom off, or where the whole molecule, if it ignored its neighbours, would fill most sites but leaves within a second, as the further step that uses that state up takes a second or no time. Where r²SCAN+rVV10 has a by-product leave within that second, its calculated exit is the further step, and gives no range. By our own criterion the inhibitor stays where a lone molecule takes the layer's form within 100 s at 100 Pa, and then can't return to the gas within a second. A form that loses an H to a metal, or an acidic one to a bare metallic nitride's N or a metal's adsorbed O (whose hop to the metal is assumed), stays instead unless it's over 0.2 eV uphill in free energy, with that H adsorbed or gone as H₂ at 0.1 Pa, and always where we lack the H's energy. The layer is then taken to be complete, unless heat removes one of its molecules, or takes one over the top of a scission on a metal (other than a β hydrogen's), within a second, which may only thin it, and the precursor then has no rate. Nor has it where a form that wouldn't last crosses such a top, or loses one of two fragments other than H, sooner than it returns to the gas. Otherwise, where no form stays the surface is taken to be clean, though a few molecules may still break there, and where only another form does, whose layer wasn't calculated, the precursor has no rate. A layer is full by our own cut-off on what a further molecule gains, and a missing molecule's site is as it was before the inhibitor came. Further bonds, cross-links and reactions of a molecule's leftover ligands are left out, and only a few sorts of loss were searched. A form that has given off a by-product is assumed not to return, though on a hydroxylated oxide it might, by taking a neighbouring OH's proton.", "the_inhibitor's_fate": {"Mo(110)": {"note": "These leave out a possible way of decomposing, which wasn't searched.", "r²SCAN+rVV10": ["thins or decomposes", "thins or decomposes", "thins or decomposes"], "rev-vdW-DF2": ["thins or decomposes", "thins or decomposes", "thins or decomposes"], "optB88-vdW": ["thins or decomposes", "thins or decomposes", "thins or decomposes"]}, "Si₃N₄": {"r²SCAN+rVV10": ["reacts too slowly to stay", "reacts too slowly to stay", "reacts too slowly to stay"], "rev-vdW-DF2": ["reacts too slowly to stay", "reacts too slowly to stay", "reacts too slowly to stay"], "optB88-vdW": ["reacts too slowly to stay", "reacts too slowly to stay", "reacts too slowly to stay"], "HSE06-D3(BJ)": ["reacts too slowly to stay", "reacts too slowly to stay", "reacts too slowly to stay"], "ωB97M-V": ["reacts too slowly to stay", "reacts too slowly to stay", "reacts too slowly to stay"]}}, "log10_of_the_precursor's_uptake_on_Mo(110)_over_that_on_Si₃N₄": {"without the inhibitor": {"r²SCAN+rVV10": [0.0, 0.1, 0.5], "rev-vdW-DF2": [0.0, 0.5, "0.4 to 1.4"], "optB88-vdW": [0.0, 0.0]}}, "at_400_C": {"the inhibitor": "By r²SCAN+rVV10, on Mo(110) the inhibitor thins or decomposes, and on Si₃N₄ it reacts too slowly to stay. On Mo(110) heat breaks up a better-held molecule of the layer in very roughly 10^-7 s (C₁₂H₂₈NSi* → CH₂* + C₁₁H₂₆NSi*, +0.2 eV), though its fragments may rejoin. What that leaves can differ from the calculated gap.", "without the inhibitor": "By r²SCAN+rVV10, on Mo(110) the precursor binds by 6.8 eV and stays, and is assumed to be taken up at every collision, which is an upper limit, as any barrier on its way in is left out. On Si₃N₄ the precursor is taken up by reacting (N–H* + MoCl₅ → N–MoCl₄* + HCl), at about 10^4 s⁻¹. On Si₃N₄ that uptake is an empty site's, but most sites hold the whole molecule, and so react at about 10^2 s⁻¹. Its calculated uptake is within tenfold on the two by all 3 methods. It's over 1 s⁻¹ on both by all 3 methods."}}, "run_times": {"about": "Measured hours of all the calculations that this pair draws on, most of which other records share. A card is a GPU.", "programs": ["dft", "dft", "PET-MAD-S 1.6.0", "dft-python", "simple-dftd3 1.7"], "r²SCAN+rVV10": {"core_hours": 2990.12}, "rev-vdW-DF2": {"core_hours": 264.9}, "optB88-vdW": {"core_hours": 255.96}, "HSE06-D3(BJ)": {"core_hours": 31.24, "card_hours": 0.06}, "ωB97M-V": {"core_hours": 118.6, "card_hours": 0.01}, "searches, and other runs": {"core_hours": 768.07, "card_hours": 0.2}}}